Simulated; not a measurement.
{"formula": "Pd6Ag5Te", "space_group": "Immm", "property": "electric field gradients and quadrupole couplings", "method": {"name": "r²SCAN", "program": "our DFT code", "known_error": "In our tests on 74 crystals, 83 quadrupole couplings of various elements lay typically 10% from the measured ones, and within 25% four times in five, though small ones can be far off."}, "notes": ["The gradients are for atoms at rest. Vzz is the tensor's principal value of largest size. A coupling is the size of eQVzz/h, for the isotope's tabulated quadrupole moment Q (Stone, IAEA, INDC(NDS)-0833, 2021). A site's number counts its element's sites in the structure's order.", "Spin–orbit coupling is left out, which can move the gradients at and beside Te. In our tests it moved some heavy elements' by next to nothing, and Bi's in Bi₂Se₃ by over half."], "caution": "Some of these results are doubtful; see the notes after them.", "values": {"sites": {"Pd1": {"Vzz_1e21_V_per_m2": -4.14, "asymmetry": 0.08, "Vzz_axis": "along c", "isotope": "105Pd", "quadrupole_coupling_size_MHz": 66.0, "highest_NQR_line_MHz": 19.8}, "Pd2": {"Vzz_1e21_V_per_m2": 3.94, "asymmetry": 0.1, "Vzz_axis": "along its bonds to Ag and Te", "isotope": "105Pd", "quadrupole_coupling_size_MHz": 62.9, "highest_NQR_line_MHz": 18.8}, "Ag1": {"Vzz_1e21_V_per_m2": -1.81, "asymmetry": 0.43}, "Ag2": {"Vzz_1e21_V_per_m2": 0.22, "asymmetry": 0.03}, "Ag3": {"Vzz_1e21_V_per_m2": 2.57, "asymmetry": 0.09}, "Te": {"Vzz_1e21_V_per_m2": 4.25, "asymmetry": 0.89}}}, "structure": {"cell": {"a": 4.324, "b": 7.184, "c": 12.756}, "sites": [["Pd", "4g", 0, 0.2735, 0], ["Pd", "8l", 0, 0.235, 0.3396], ["Ag", "2b", 0, 0.5, 0.5], ["Ag", "4i", 0, 0, 0.1591], ["Ag", "4j", 0.5, 0, 0.3113], ["Te", "2c", 0.5, 0.5, 0]], "relaxed_in": "r²SCAN", "starting_structure": "a calculated one from the Alexandria database"}, "ground_state": {"method": "r²SCAN", "program": "our DFT code", "energy_above_hull_meV_per_atom": 0, "magnetic_order": "none"}, "notes_on_the_results": {"notes": ["By Löwdin's projections, Pd1's d orbitals hold 9.47 electrons, and dxy + dx²−y² − (dxz + dyz)/2 − dz² is −0.08, with z along the axis of Vzz; Pd2's d orbitals hold 9.50 electrons, and dxy + dx²−y² − (dxz + dyz)/2 − dz² is +0.11, with z along the axis of Vzz. These counts move charge from anions to cations, so they compare only between sites with like neighbours, and to about 0.03 electron. A positive imbalance makes Vzz more positive, but uneven p orbitals, which aren't counted, often outweigh it.", "The gradient at Pd1 and Pd2 is what is left of large parts that cancel. In our repeats of gradients over 0.3 × 10²¹ V/m² that passed our other checks, our DFT code's and VASP's sizes differed by over a quarter at 3 of 36 sites of Pd and 12 of 55 of Pt.", "At Ag1, Ag2, Ag3 and Te, a coarser mesh of k-points may change the gradient by up to a quarter, or by 0.04 × 10²¹ V/m² where it is small.", "Where the asymmetry is near 1, Vzz's sign and axis say little."]}, "run_times": {"this_property": ["Our DFT code, r²SCAN single point with electric field gradients, 2 runs (12 atoms): 15 s (480 k-points) and 22 s (960 k-points) on 16 vCPUs (AMD EPYC).", "Our DFT code, r²SCAN single point (12 atoms, 480 k-points): 20 s on 16 vCPUs (AMD EPYC).", "Together these used 15 vCPU-minutes."]}}